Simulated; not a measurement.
{"formula": "Ba2SmInSe5", "space_group": "Cmc2_1", "property": "surface energy and band edges", "of": {"face": "(1 1 3)", "terminations": ["Se, with In at 0.09 Å beneath it as cut", "Ba, with BaSe at 0.24 Å beneath it as cut"]}, "method": {"name": "r²SCAN+rVV10 on a slab", "program": "our DFT code"}, "notes": ["The slab's two sides differ, so its energy and stress are their means, and any pair of numbers is in the order of the terminations.", "The slab is bare and stoichiometric. A learned potential (PET-OMat) chose its cut.", "The remaining notes are on the crystal's structure and ground state.", "Sm is calculated as trivalent, with its 4f electrons held in the core, so their moment and levels are left out. Its PAW file is pslibrary's, regenerated with an added f projector that was set by agreement with VASP.", "Sm's empty 4f level may really lie below the conduction band, and narrow the gap.", "The gap in r²SCAN+rVV10 is typically 20 to 30% too narrow, by our tests."], "caution": "Some of these results are doubtful; see the notes after them.", "values": {"mean_surface_energy_J_per_m2": null, "ionisation_energy_eV": null, "electron_affinity_eV": null}, "structure": {"cell": {"a": 4.302, "b": 18.905, "c": 13.325}, "sites": [["Ba", "4a", 0, 0.1164, 0], ["Ba", "4a", 0, 0.1312, 0.3675], ["Sm", "4a", 0, 0.211, 0.6646], ["In", "4a", 0, 0.4486, 0.2449], ["Se", "4a", 0, 0.0481, 0.6322], ["Se", "4a", 0, 0.2909, 0.021], ["Se", "4a", 0, 0.3143, 0.3158], ["Se", "4a", 0, 0.3588, 0.6813], ["Se", "4a", 0, 0.4948, 0.9166]], "relaxed_in": "r²SCAN+rVV10", "starting_structure": "a measured one from the Crystallography Open Database", "slab": {"atoms": 108, "thickness_A": 18.3, "surface_cell": {"a": 9.69, "b": 18.55, "gamma": 81.1}}}, "ground_state": {"method": "r²SCAN+rVV10", "program": "our DFT code", "energy_above_hull_meV_per_atom": 0, "magnetic_order_without_4f_moments": "none"}, "notes_on_the_results": {"notes": ["As cut, the slab has an electric field inside, from a polar cut or from charge that passes between its sides, and it wasn't relaxed. Another termination of this face needn't have one. Such a field tilts a slab's levels, and makes its energy depend on its thickness. So its figures are unreliable, and none is given as a value.", "The cut breaks 8.4 Ba–Se (3.27 to 3.86 Å), 2.3 Sm–Se (2.88 to 2.99 Å) and 1.7 In–Se (2.53 to 2.62 Å) bonds per nm², for the two new faces together."], "on_the_method": {"known_error": "None applies, since it gives no value."}}, "run_times": {"this_property": ["The learned potential PET-OMat, first guess at the structure, which DFT may not use (18 atoms): 8 s on 4 vCPUs (Intel Xeon).", "The learned potential PET-OMat, screening and relaxations of candidate slabs, 5 runs (at most 128 atoms): from 50 s (1 face) to 5.0 min (14 faces) on 16 vCPUs, summing to 12 min.", "Our DFT code, r²SCAN+rVV10 relaxation in a fixed cell (36 atoms, 8 k-points, cell with vacuum, 7 steps): 6.3 min on 4 vCPUs (Intel Xeon 6975P-C).", "Our DFT code, r²SCAN+rVV10 relaxation in a fixed cell, 5 runs (cell with vacuum): from 76 s (54 atoms, 8 k-points, 5 steps) to 25 min (180 atoms, 3 k-points, 8 steps) on 16 vCPUs (Intel Xeon), summing to 41 min.", "Our DFT code, r²SCAN+rVV10 relaxation in a fixed cell (90 atoms, 18 k-points, cell with vacuum, 8 steps): 13 min on 32 vCPUs (Intel Xeon).", "Our DFT code, r²SCAN+rVV10 single point, 9 runs: from 47 s (18 atoms, 30 k-points) to 7.0 min (54 atoms, 10 k-points, cell with vacuum) on 4 vCPUs (Intel Xeon), summing to 17 min.", "Our DFT code, r²SCAN+rVV10 single point, 4 runs: from 6 s (54 atoms, 21 k-points, cell with vacuum) to 19 s (108 atoms, 18 k-points, cell with vacuum) on one H100 GPU, summing to 44 s.", "Our DFT code, r²SCAN+rVV10 single point, 19 runs: from 16 s (36 atoms, 8 k-points, cell with vacuum) to 24 min (90 atoms, 26 k-points, cell with vacuum) on 16 vCPUs, summing to 2.2 h.", "Our DFT code, r²SCAN+rVV10 single point (180 atoms, 14 k-points, cell with vacuum): 39 min on 32 vCPUs (Intel Xeon).", "Our DFT code, r²SCAN+rVV10 single point with band energies, 2 runs (cell with vacuum): 7.1 min (54 atoms, 21 k-points, bands at 21 k-points) and 20 min (90 atoms, 26 k-points, bands at 14 k-points) on 16 vCPUs (Intel Xeon).", "Our DFT code, r²SCAN+rVV10 single point with band energies, 2 runs (18 atoms, 20 k-points, bands at 1 k-point): 24 to 41 s each on 4 vCPUs (Intel Xeon).", "Our DFT code, r²SCAN+rVV10 single point with band energies (180 atoms, 4 k-points, bands at 11 k-points, cell with vacuum): 20 min on 32 vCPUs (Intel Xeon).", "Our DFT code, HSE06 single point (18 atoms, 20 k-points): 3.4 min on 32 vCPUs (Intel Xeon).", "Our DFT code, HSE06 single point, unfinished (36 atoms, 8 k-points, cell with vacuum): 10 h on 16 vCPUs (Intel Xeon).", "Our DFT code, HSE06 single point, out of memory (108 atoms, 2 k-points, cell with vacuum): 23 s on 16 vCPUs (Intel Xeon).", "Together these used 259 vCPU-hours and 44 s of an H100.", "These runs were for 7 cuts of its faces together."]}}